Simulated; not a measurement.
{"formula": "TiFeCoNi", "space_group": "Pmmm", "property": "optical response and colour of a metal", "method": {"name": "r²SCAN", "program": "dft", "known_error": "In our tests on 21 metals, its reflectance near 633 nm missed the measured one by 4 percentage points in the median, but by 19 to 28 in copper, TiN and AuAl₂, and in an earlier test by 38 in VN."}, "notes": ["The spectrum is that of independent particles, without local fields or spin–orbit coupling. The free electrons' damping isn't calculated, but taken as 0.1 eV. The transitions between bands are smeared by 0.1 eV, and their lifetimes, which would smooth peaks and dips, are left out.", "A reflectance is a flat surface's at normal incidence, and the colour is that of its mirror reflection in daylight. They and ε are means over polarisations. The film is free-standing and has that mean ε, and the sunlight is AM1.5G. The sphere is far smaller than the wavelength, and a value for a range is a mean over photon energy. The dip is the lowest clear local minimum from 390 to 750 nm, and its place is only rough.", "These are the figures of the magnetic order that is given, and can change much with that order. The plasma energy and colour can be far off if the moments are false.", "The lowest plasmon is taken as the first energy at which ε₁ rises through zero with an ε₂ under 2, or under 5 if that zero is sharp. The strongest peak of energy loss can lie far higher. Over 8 eV ε₁ often grazes zero, so the plasmon can be many eV wide, and another zero could have counted. Its energy hasn't been tested against measurement.", "The remaining notes are on the crystal's structure and ground state.", "r²SCAN puts the magnetic metals Cr, Fe and Co too low in energy beside many of their compounds, so one that has been made can seem unstable, most of all where that element is among its competing phases.", "r²SCAN can give a metal moments that are too large, or that the real one lacks, and can choose the wrong order."], "values": {"unscreened_plasma_energy_of_free_electrons_eV": 4.17, "least_unscreened_plasma_energy_over_polarisations_eV": 3.99, "polarisation_of_plasmon_and_onset": "none, as they are those of the mean ε", "lowest_plasmon_eV": 13.35, "interband_onset_eV": null, "reflectance_percent": {"450 nm": 60, "550 nm": 64, "633 nm": 61, "650 nm": 61}, "permittivity_at_633_nm": {"ε1": 12, "ε2": 41}, "dip_in_reflectance": {"wavelength_nm": 420, "reflectance_percent": 58}, "interband_ε2": {"0.5 eV": 24, "0.75 eV": 19, "1 eV": 20, "1.25 eV": 24, "1.5 eV": 33, "2 eV": 41, "3 eV": 23, "5 eV": 8.2}, "colour_CIELAB": {"L*": 84, "a*": -3, "b*": 3, "C*": 4}, "sunlight_absorbed_by_an_opaque_piece_percent": 41, "daylight_through_a_10_nm_film_percent": 10, "width_of_hyperbolic_range_eV": 0.0, "absorption_of_a_small_sphere_in_water_um2_per_um3": {"400 to 700 nm": 8.7, "700 to 1350 nm": 2.7}, "mean_interband_ε2_from_800_to_2500_nm": 24}, "structure": {"cell": {"a": 3.471, "b": 3.721, "c": 3.68}, "sites": [["Ti", "1a", 0, 0, 0], ["Fe", "1g", 0, 0.5, 0.5], ["Co", "1f", 0.5, 0.5, 0], ["Ni", "1d", 0.5, 0, 0.5]], "relaxed_in": "r²SCAN", "starting_structure": "a calculated one from the Alexandria database"}, "ground_state": {"method": "r²SCAN", "program": "dft", "energy_above_hull_meV_per_atom": 108, "magnetic_order": "ferrimagnetic"}, "notes_on_the_results": {"notes": ["The free electrons' plasma energy is 4.17 eV (4.0 along a, 4.2 along b and 4.3 along c). The mean ε₁ first rises through zero at 0.73 eV, but with an ε₂ of 24 that is too damped to count as a plasmon. The lowest zero that is sharp, or has little loss, is the plasmon at 13.35 eV.", "Up to 8 eV, the mean ε₂ of the transitions between bands has a local peak of 42 at 2.0 eV. It is already over 1 at 0.3 eV, the lowest energy that is looked at, so no onset is given. A clear window, in which it stays under 1 just above the plasmon, is looked for only where the plasmon lies under 5 eV.", "The absorption of a small sphere of it in water has no strong, clear peak between 0.5 and 5 eV, but rises to 58 μm² per μm³ by 5 eV. The sphere's plasmon needs ε₁ near −3.5 and a small ε₂.", "From 2.15 eV to 2.31 eV, ε₁ is negative for one polarisation and positive for another. But to count as hyperbolic it has to be larger in size than ε₂ in both, and no such range is 0.05 eV wide. Within that stretch it comes nearest at 2.23 eV, where ε is 4.5 + 42i along a, −4.5 + 39i along b and 0.17 + 37i along c."]}, "run_times": {"this_property": ["r²SCAN single point with independent-particle optics (4 atoms, 4,368 k-points, 2,184-point k-mesh for the optics, 70 bands, k·p interpolation between the k-points, spin-polarised): 56 s on 16 vCPUs (AMD EPYC)."]}}